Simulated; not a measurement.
{"material": "amorphous Ti₀.₆Al₀.₄O₁.₈ on Ge", "family": "amorphous insulators on silicon, germanium and other cubic channels", "design": {"channel": "Ge", "host": "Ti", "guest": "Al", "share": 0.4, "nitrogen": 0}, "what": "one periodic stack of amorphous Ti₀.₆Al₀.₄O₁.₈ and Ge(001), with two interfaces", "formula": "Al20Ti30Ge88O106", "method": "A stack is periodic, with two abrupt interfaces on Ge(001), and has no native oxide, interlayer, hydrogen or fixed charge. The insulator has just enough extra anions to take the electrons of the faces' cut bonds. The insulator was melted and quenched between the faces by the learned potential PET-MAD, with every mass set to 25 u, under restraints that keep the channel whole, its back bonds free of anions, the anions apart and the film unpolarised. Then r²SCAN relaxed it for up to about eight steps at one k-point, with the channel's inner planes held, and lined up the two sides by the potentials at their atoms. The insulator's edges are medians over 6 cells of the glass alone, which PET-MAD quenched and r²SCAN relaxed. They are from PBE0 with 1/ε∞ of exact exchange, in one snapshot of PET-MAD's zero-point and 300 K vibrations. The channel's edges are HSE06's at r²SCAN's lattice, with the valence edge raised as spin–orbit coupling raises r²SCAN's. The code is our DFT code, but for the channel's lattice and spin–orbit shift and the glass's ε∞, which are VASP's.", "check_against_measurements": {"summary": "This method failed its check, against internal photoemission from one group on 12 channels and photoemission from seven groups on silicon. Between channels, a change in the insulator's conduction edge over the channel's valence edge was 0.68 eV off (root mean square), where 0.5 was allowed and predicting no change gives 0.70. A change of insulator was 0.69 eV off for electrons, against 0.64, and 0.87 for holes, against 0.92. Without silica, both were about twice as far off as predicting no change. Against internal photoemission, the conduction edges of insulators other than silica lay 0.5 eV too low on silicon, on average, and 0.5 eV too high on germanium. Barriers for holes were 0.7 eV too high on average, and Al₂O₃'s and HfO₂'s on silicon 0.9 to 2.3 eV too high. Nine of the alloy channels weren't compared, SiGe among them. The channel's gap, which the barrier for electrons subtracts, is unchecked, as are the density, the permittivity and the bonds.", "properties": {}}, "caveats": ["The potential feels no long-range field, and it sets where the ions near the interface end up, and so the interface's dipole. Melting eight pairs again in r²SCAN moved their mean barriers by up to 0.7 eV, and the standard errors leave that out.", "A stack has a gap if r²SCAN gives it over 0.3 eV at its one k-point. The others are averaged in, and the mean is unsound if they are the majority.", "By our own rule, a cell is partly crystallised if its cations' strongest Bragg peak is over half a perfect crystal's. Glassy ones have 0.15 to 0.4 of it, and some lie between.", "The hybrid's gaps of these glasses can miss those of real films by about 2 eV either way. Silica's is 9.9 eV against a measured 8.9 (Afanas'ev and Stesmans, 2000)."], "this_stack": {"electron_barrier_ev": 1.341, "hole_barrier_ev": 3.386, "r2scan_gap_at_one_k_point_ev": 0.339}, "mean_of_all_stacks": {"electron_barrier_ev": 1.26, "hole_barrier_ev": 3.468, "percent_with_a_gap": 100.0}, "partly_crystallised": false, "strongest_bragg_peak_of_the_cations": 0.233, "mean_atom_of_the_channel_faces": {"bonds_to_insulator_anions": 2.062, "bonds_to_insulator_cations": 0.0, "bonds_along_the_face": 0.125, "share_with_under_four_bonds": 0.0}, "largest_force_left_ev_angstrom": 0.077, "quench_ps": 14.7, "structure_from_learned_potential": {"lattice_angstrom": [[11.361, 0.0, 0.0], [0.0, 11.361, 0.0], [0.0, 0.0, 32.114]], "sites_fractional": [["Ge", 0.0256, 0.0358, 0.4447], ["Ge", 0.2361, 0.2437, 0.4494], ["Ge", 0.0266, 0.5171, 0.4407], ["Ge", 0.2068, 0.7544, 0.4504], ["Ge", 0.5273, 0.0064, 0.4537], ["Ge", 0.7256, 0.231, 0.4462], ["Ge", 0.5239, 0.5422, 0.4442], ["Ge", 0.7584, 0.7304, 0.4395], ["Ge", 0.1333, 0.3732, 0.3987], ["Ge", 0.38, 0.1222, 0.4074], ["Ge", 0.121, 0.8849, 0.3985], ["Ge", 0.3691, 0.6439, 0.4003], ["Ge", 0.6226, 0.3809, 0.4027], ["Ge", 0.8739, 0.1324, 0.401], ["Ge", 0.6341, 0.8768, 0.4019], ["Ge", 0.8816, 0.6145, 0.3946], ["Ge", 0.001, 0.2528, 0.3555], ["Ge", 0.257, 0.0041, 0.3568], ["Ge", 0.0003, 0.753, 0.354], ["Ge", 0.2583, 0.5026, 0.3552], ["Ge", 0.4986, 0.2506, 0.3581], ["Ge", 0.7543, 0.0024, 0.356], ["Ge", 0.5045, 0.7547, 0.3557], ["Ge", 0.7487, 0.4937, 0.3539], ["Ge", 0.125, 0.125, 0.3095], ["Ge", 0.375, 0.375, 0.3095], ["Ge", 0.125, 0.625, 0.3095], ["Ge", 0.375, 0.875, 0.3095], ["Ge", 0.625, 0.125, 0.3095], ["Ge", 0.875, 0.375, 0.3095], ["Ge", 0.625, 0.625, 0.3095], ["Ge", 0.875, 0.875, 0.3095], ["Ge", 0.0, 0.0, 0.2653], ["Ge", 0.25, 0.25, 0.2653], ["Ge", 0.0, 0.5, 0.2653], ["Ge", 0.25, 0.75, 0.2653], ["Ge", 0.5, 0.0, 0.2653], ["Ge", 0.75, 0.25, 0.2653], ["Ge", 0.5, 0.5, 0.2653], ["Ge", 0.75, 0.75, 0.2653], ["Ge", 0.125, 0.375, 0.2211], ["Ge", 0.375, 0.125, 0.2211], ["Ge", 0.125, 0.875, 0.2211], ["Ge", 0.375, 0.625, 0.2211], ["Ge", 0.625, 0.375, 0.2211], ["Ge", 0.875, 0.125, 0.2211], ["Ge", 0.625, 0.875, 0.2211], ["Ge", 0.875, 0.625, 0.2211], ["Ge", 0.0, 0.25, 0.1769], ["Ge", 0.25, 0.0, 0.1769], ["Ge", 0.0, 0.75, 0.1769], ["Ge", 0.25, 0.5, 0.1769], ["Ge", 0.5, 0.25, 0.1769], ["Ge", 0.75, 0.0, 0.1769], ["Ge", 0.5, 0.75, 0.1769], ["Ge", 0.75, 0.5, 0.1769], ["Ge", 0.125, 0.125, 0.1327], ["Ge", 0.375, 0.375, 0.1327], ["Ge", 0.125, 0.625, 0.1327], ["Ge", 0.375, 0.875, 0.1327], ["Ge", 0.625, 0.125, 0.1327], ["Ge", 0.875, 0.375, 0.1327], ["Ge", 0.625, 0.625, 0.1327], ["Ge", 0.875, 0.875, 0.1327], ["Ge", 0.0009, 0.0038, 0.0863], ["Ge", 0.2503, 0.2463, 0.0906], ["Ge", 0.0017, 0.5, 0.0869], ["Ge", 0.2443, 0.7567, 0.0859], ["Ge", 0.4971, 0.0024, 0.0871], ["Ge", 0.7555, 0.2441, 0.0865], ["Ge", 0.4938, 0.5072, 0.0881], ["Ge", 0.7508, 0.7462, 0.0902], ["Ge", 0.1229, 0.3609, 0.0467], ["Ge", 0.3628, 0.1235, 0.0441], ["Ge", 0.1336, 0.8962, 0.0387], ["Ge", 0.3475, 0.612, 0.0423], ["Ge", 0.6275, 0.3762, 0.0488], ["Ge", 0.8725, 0.1169, 0.0371], ["Ge", 0.6264, 0.8719, 0.047], ["Ge", 0.881, 0.6321, 0.0438], ["Ge", 0.001, 0.2559, 0.9954], ["Ge", 0.2702, 0.023, 0.9799], ["Ge", 0.9639, 0.8, 0.004], ["Ge", 0.2424, 0.4485, 0.9925], ["Ge", 0.4805, 0.2737, 0.0083], ["Ge", 0.7859, 0.9369, 0.0009], ["Ge", 0.505, 0.7277, 0.0093], ["Ge", 0.7355, 0.515, 0.0028], ["O", 0.4619, 0.2558, 0.7437], ["O", 0.5624, 0.6467, 0.8012], ["Ti", 0.3553, 0.4332, 0.5259], ["O", 0.3979, 0.4033, 0.9967], ["O", 0.9501, 0.4355, 0.8071], ["Ti", 0.8814, 0.4503, 0.9233], ["Ti", 0.6525, 0.6619, 0.5349], ["Al", 0.868, 0.0157, 0.8291], ["O", 0.557, 0.0265, 0.9019], ["O", 0.6362, 0.4469, 0.7252], ["O", 0.6633, 0.1964, 0.7139], ["Ti", 0.7771, 0.1958, 0.7565], ["Al", 0.8787, 0.3747, 0.6253], ["Al", 0.4165, 0.811, 0.5167], ["Al", 0.0001, 0.7838, 0.5972], ["O", 0.7002, 0.818, 0.5273], ["O", 0.9125, 0.3663, 0.9719], ["Ti", 0.1395, 0.649, 0.7465], ["O", 0.6768, 0.8984, 0.7449], ["O", 0.3031, 0.8106, 0.5566], ["Al", 0.952, 0.1807, 0.6919], ["O", 0.7318, 0.5208, 0.5265], ["Ti", 0.3503, 0.4552, 0.8954], ["O", 0.6619, 0.7186, 0.8976], ["O", 0.9904, 0.5436, 0.9083], ["O", 0.1244, 0.801, 0.7525], ["Ti", 0.4587, 0.1669, 0.6949], ["Al", 0.1661, 0.1309, 0.712], ["O", 0.5048, 0.6973, 0.7145], ["O", 0.85, 0.3411, 0.8814], ["Al", 0.6563, 0.5128, 0.6777], ["O", 0.7223, 0.9184, 0.9518], ["O", 0.3189, 0.707, 0.8123], ["O", 0.4013, 0.405, 0.5791], ["O", 0.0811, 0.2627, 0.7107], ["O", 0.71, 0.9067, 0.6045], ["Ti", 0.1352, 0.5407, 0.6466], ["Ti", 0.3907, 0.6439, 0.6786], ["Ti", 0.2017, 0.9248, 0.8857], ["O", 0.2957, 0.2544, 0.8032], ["O", 0.8855, 0.8214, 0.7167], ["Ti", 0.68, 0.6641, 0.8414], ["O", 0.2513, 0.5592, 0.5291], ["Ti", 0.9096, 0.6835, 0.6968], ["O", 0.6221, 0.8318, 0.666], ["O", 0.6135, 0.2575, 0.8849], ["Ti", 0.7348, 0.7559, 0.6325], ["O", 0.0898, 0.6325, 0.8088], ["Al", 0.2843, 0.4137, 0.7911], ["O", 0.7524, 0.0476, 0.7917], ["Ti", 0.1544, 0.1369, 0.8236], ["O", 0.5132, 0.5376, 0.654], ["Al", 0.9728, 0.8098, 0.5107], ["O", 0.4896, 0.7343, 0.9527], ["Ti", 0.8469, 0.4146, 0.5207], ["O", 0.6842, 0.5042, 0.8551], ["O", 0.1282, 0.1383, 0.4666], ["O", 0.8251, 0.6717, 0.8206], ["O", 0.2369, 0.7489, 0.9622], ["O", 0.684, 0.664, 0.593], ["O", 0.8793, 0.2999, 0.7327], ["O", 0.3462, 0.8734, 0.8923], ["Al", 0.5894, 0.9691, 0.6395], ["O", 0.5046, 0.9436, 0.5069], ["O", 0.4963, 0.2917, 0.6575], ["O", 0.97, 0.9781, 0.4934], ["O", 0.2832, 0.4812, 0.8405], ["O", 0.1282, 0.7905, 0.4984], ["O", 0.8848, 0.3663, 0.5717], ["O", 0.243, 0.3885, 0.9386], ["Ti", 0.6833, 0.3453, 0.8468], ["Al", 0.0894, 0.9268, 0.7799], ["O", 0.6418, 0.1177, 0.6339], ["Ti", 0.3332, 0.8909, 0.608], ["O", 0.6268, 0.1226, 0.467], ["O", 0.0156, 0.0903, 0.5845], ["O", 0.0684, 0.2609, 0.7915], ["Ti", 0.6724, 0.9102, 0.8973], ["O", 0.9029, 0.7436, 0.6365], ["Al", 0.5948, 0.6161, 0.9335], ["O", 0.7373, 0.5168, 0.9455], ["O", 0.7949, 0.2861, 0.4909], ["O", 0.2501, 0.5925, 0.9024], ["O", 0.4898, 0.939, 0.5959], ["O", 0.9554, 0.5936, 0.7453], ["O", 0.3491, 0.7852, 0.4695], ["Ti", 0.4339, 0.6817, 0.7726], ["O", 0.6152, 0.6174, 0.9931], ["O", 0.6385, 0.6457, 0.4648], ["O", 0.3893, 0.924, 0.981], ["O", 0.8019, 0.9693, 0.8747], ["O", 0.7541, 0.0592, 0.544], ["O", 0.006, 0.4492, 0.6425], ["O", 0.3787, 0.2867, 0.8902], ["Al", 0.4256, 0.4192, 0.633], ["O", 0.1645, 0.4611, 0.7579], ["O", 0.9762, 0.1246, 0.8386], ["O", 0.5541, 0.214, 0.9648], ["O", 0.4066, 0.4878, 0.7674], ["Al", 0.8284, 0.9404, 0.7481], ["O", 0.1482, 0.0616, 0.7606], ["O", 0.308, 0.1491, 0.6946], ["O", 0.9224, 0.8822, 0.5607], ["O", 0.8724, 0.0796, 0.7253], ["Ti", 0.2113, 0.6483, 0.8478], ["O", 0.149, 0.9642, 0.8286], ["Ti", 0.1232, 0.6637, 0.9382], ["O", 0.8608, 0.2331, 0.6511], ["O", 0.116, 0.871, 0.6128], ["O", 0.1698, 0.9722, 0.9396], ["Al", 0.9406, 0.5895, 0.8012], ["O", 0.3304, 0.1431, 0.9471], ["O", 0.501, 0.0754, 0.807], ["Ti", 0.6459, 0.9452, 0.5527], ["Ti", 0.589, 0.9468, 0.7953], ["Al", 0.4465, 0.2136, 0.7978], ["Al", 0.5514, 0.8555, 0.7151], ["O", 0.7295, 0.4078, 0.6438], ["Al", 0.5288, 0.3997, 0.7574], ["Ti", 0.9152, 0.0354, 0.5471], ["O", 0.1544, 0.6051, 0.4493], ["O", 0.1309, 0.5534, 0.9803], ["Ti", 0.6881, 0.2438, 0.6603], ["O", 0.7561, 0.6346, 0.6794], ["O", 0.2684, 0.0294, 0.6178], ["Ti", 0.4996, 0.1737, 0.9138], ["O", 0.2839, 0.3122, 0.4963], ["O", 0.0677, 0.0764, 0.6719], ["O", 0.9704, 0.4731, 0.4891], ["O", 0.871, 0.7564, 0.4756], ["O", 0.0124, 0.6961, 0.5506], ["O", 0.1015, 0.2897, 0.87], ["O", 0.3567, 0.7727, 0.6486], ["Ti", 0.2163, 0.2324, 0.916], ["O", 0.4735, 0.4759, 0.4909], ["O", 0.7871, 0.268, 0.809], ["O", 0.472, 0.8538, 0.766], ["O", 0.2947, 0.4939, 0.6556], ["O", 0.228, 0.1076, 0.8735], ["O", 0.4856, 0.5194, 0.9119], ["O", 0.554, 0.3304, 0.8077], ["O", 0.2938, 0.6517, 0.7265], ["O", 0.9892, 0.7497, 0.9537], ["O", 0.5051, 0.002, 0.6887], ["Ti", 0.0281, 0.3674, 0.7553], ["Al", 0.3626, 0.8167, 0.9426], ["Ti", 0.9638, 0.2957, 0.8423], ["O", 0.084, 0.6434, 0.6873], ["Ti", 0.1809, 0.687, 0.5482], ["O", 0.6298, 0.8547, 0.8375], ["O", 0.1541, 0.6375, 0.6033], ["O", 0.5, 0.6919, 0.5351], ["Al", 0.1116, 0.0236, 0.622], ["O", 0.9358, 0.9244, 0.7901], ["O", 0.0988, 0.2059, 0.9563], ["O", 0.1365, 0.7695, 0.8796]]}, "structure_after_r2scan": {"lattice_angstrom": [[11.361, 0.0, 0.0], [0.0, 11.361, 0.0], [0.0, 0.0, 32.114]], "sites_fractional": [["Ge", 0.0204, 0.034, 0.443], ["Ge", 0.2309, 0.2398, 0.4486], ["Ge", 0.0225, 0.5176, 0.439], ["Ge", 0.1917, 0.7599, 0.4505], ["Ge", 0.5242, 0.0081, 0.4511], ["Ge", 0.7245, 0.2296, 0.4449], ["Ge", 0.5276, 0.5324, 0.4449], ["Ge", 0.7545, 0.7277, 0.4383], ["Ge", 0.1281, 0.3698, 0.3992], ["Ge", 0.3762, 0.1218, 0.4073], ["Ge", 0.1166, 0.8854, 0.3965], ["Ge", 0.3859, 0.6219, 0.3969], ["Ge", 0.6225, 0.3772, 0.4007], ["Ge", 0.8705, 0.1307, 0.3995], ["Ge", 0.633, 0.8767, 0.4024], ["Ge", 0.8772, 0.6136, 0.3938], ["Ge", 0.9993, 0.251, 0.3545], ["Ge", 0.2557, 0.0045, 0.3561], ["Ge", 0.9972, 0.7507, 0.3533], ["Ge", 0.2518, 0.4986, 0.3552], ["Ge", 0.4954, 0.2483, 0.3573], ["Ge", 0.7517, 0.0001, 0.3549], ["Ge", 0.5042, 0.756, 0.3557], ["Ge", 0.747, 0.4928, 0.3527], ["Ge", 0.125, 0.125, 0.3095], ["Ge", 0.375, 0.375, 0.3095], ["Ge", 0.125, 0.625, 0.3095], ["Ge", 0.375, 0.875, 0.3095], ["Ge", 0.625, 0.125, 0.3095], ["Ge", 0.875, 0.375, 0.3095], ["Ge", 0.625, 0.625, 0.3095], ["Ge", 0.875, 0.875, 0.3095], ["Ge", 0.0, 0.0, 0.2653], ["Ge", 0.25, 0.25, 0.2653], ["Ge", 0.0, 0.5, 0.2653], ["Ge", 0.25, 0.75, 0.2653], ["Ge", 0.5, 0.0, 0.2653], ["Ge", 0.75, 0.25, 0.2653], ["Ge", 0.5, 0.5, 0.2653], ["Ge", 0.75, 0.75, 0.2653], ["Ge", 0.125, 0.375, 0.2211], ["Ge", 0.375, 0.125, 0.2211], ["Ge", 0.125, 0.875, 0.2211], ["Ge", 0.375, 0.625, 0.2211], ["Ge", 0.625, 0.375, 0.2211], ["Ge", 0.875, 0.125, 0.2211], ["Ge", 0.625, 0.875, 0.2211], ["Ge", 0.875, 0.625, 0.2211], ["Ge", 0.0, 0.25, 0.1769], ["Ge", 0.25, 0.0, 0.1769], ["Ge", 0.0, 0.75, 0.1769], ["Ge", 0.25, 0.5, 0.1769], ["Ge", 0.5, 0.25, 0.1769], ["Ge", 0.75, 0.0, 0.1769], ["Ge", 0.5, 0.75, 0.1769], ["Ge", 0.75, 0.5, 0.1769], ["Ge", 0.125, 0.125, 0.1327], ["Ge", 0.375, 0.375, 0.1327], ["Ge", 0.125, 0.625, 0.1327], ["Ge", 0.375, 0.875, 0.1327], ["Ge", 0.625, 0.125, 0.1327], ["Ge", 0.875, 0.375, 0.1327], ["Ge", 0.625, 0.625, 0.1327], ["Ge", 0.875, 0.875, 0.1327], ["Ge", 0.0014, 0.0036, 0.0858], ["Ge", 0.2489, 0.2477, 0.0901], ["Ge", 0.0002, 0.5013, 0.0871], ["Ge", 0.2426, 0.7576, 0.0856], ["Ge", 0.4955, 0.0036, 0.087], ["Ge", 0.7551, 0.2458, 0.0867], ["Ge", 0.4944, 0.5069, 0.0876], ["Ge", 0.7489, 0.7471, 0.0896], ["Ge", 0.1249, 0.3677, 0.0463], ["Ge", 0.3649, 0.1277, 0.0429], ["Ge", 0.1326, 0.8958, 0.0375], ["Ge", 0.3512, 0.6172, 0.0415], ["Ge", 0.6299, 0.3783, 0.0472], ["Ge", 0.8717, 0.1188, 0.0368], ["Ge", 0.6256, 0.8754, 0.046], ["Ge", 0.8807, 0.6336, 0.0427], ["Ge", 0.002, 0.2598, 0.997], ["Ge", 0.2673, 0.0254, 0.9808], ["Ge", 0.9615, 0.8018, 0.004], ["Ge", 0.2474, 0.4623, 0.9944], ["Ge", 0.482, 0.2775, 0.0078], ["Ge", 0.7853, 0.9389, 0.0004], ["Ge", 0.5046, 0.7337, 0.0077], ["Ge", 0.7328, 0.5209, 0.0021], ["O", 0.4538, 0.2574, 0.7413], ["O", 0.5523, 0.6506, 0.7999], ["Ti", 0.3465, 0.4332, 0.5244], ["O", 0.4004, 0.4046, 0.9946], ["O", 0.9406, 0.4365, 0.8047], ["Ti", 0.8795, 0.4507, 0.923], ["Ti", 0.6441, 0.661, 0.533], ["Al", 0.8633, 0.0186, 0.8279], ["O", 0.5525, 0.0296, 0.9004], ["O", 0.6273, 0.447, 0.7224], ["O", 0.6554, 0.1967, 0.7108], ["Ti", 0.7677, 0.197, 0.7554], ["Al", 0.8708, 0.3739, 0.6235], ["Al", 0.4085, 0.8066, 0.5116], ["Al", 0.9845, 0.7875, 0.5956], ["O", 0.6898, 0.8162, 0.5251], ["O", 0.9145, 0.3655, 0.9702], ["Ti", 0.1289, 0.6508, 0.7451], ["O", 0.6689, 0.8995, 0.743], ["O", 0.2988, 0.8105, 0.5528], ["Al", 0.9432, 0.1822, 0.691], ["O", 0.7305, 0.5232, 0.5234], ["Ti", 0.3435, 0.4584, 0.8942], ["O", 0.6584, 0.7198, 0.8963], ["O", 0.9843, 0.5484, 0.9068], ["O", 0.1164, 0.8034, 0.749], ["Ti", 0.4505, 0.1686, 0.6929], ["Al", 0.1583, 0.1317, 0.7093], ["O", 0.4954, 0.6987, 0.7123], ["O", 0.8394, 0.3477, 0.879], ["Al", 0.6469, 0.512, 0.675], ["O", 0.7192, 0.9225, 0.951], ["O", 0.307, 0.7075, 0.8091], ["O", 0.3877, 0.4064, 0.5777], ["O", 0.0727, 0.2622, 0.71], ["O", 0.7022, 0.9049, 0.6022], ["Ti", 0.1275, 0.5368, 0.6467], ["Ti", 0.3821, 0.6448, 0.6769], ["Ti", 0.1967, 0.9286, 0.8848], ["O", 0.2904, 0.257, 0.8007], ["O", 0.8759, 0.8243, 0.7143], ["Ti", 0.6719, 0.6657, 0.8404], ["O", 0.2452, 0.563, 0.5245], ["Ti", 0.8988, 0.6853, 0.6956], ["O", 0.6123, 0.8327, 0.6641], ["O", 0.603, 0.2601, 0.882], ["Ti", 0.7226, 0.7536, 0.6309], ["O", 0.0794, 0.6352, 0.8064], ["Al", 0.2764, 0.4165, 0.7894], ["O", 0.7471, 0.0466, 0.79], ["Ti", 0.1508, 0.1342, 0.8209], ["O", 0.504, 0.537, 0.6516], ["Al", 0.9643, 0.8069, 0.5103], ["O", 0.4865, 0.7384, 0.9509], ["Ti", 0.8458, 0.4169, 0.5188], ["O", 0.6729, 0.5071, 0.8523], ["O", 0.1221, 0.1351, 0.4653], ["O", 0.8157, 0.675, 0.8183], ["O", 0.2353, 0.7476, 0.9602], ["O", 0.6709, 0.6626, 0.5909], ["O", 0.8712, 0.2997, 0.7313], ["O", 0.3411, 0.8766, 0.8904], ["Al", 0.5823, 0.9701, 0.6378], ["O", 0.4955, 0.9403, 0.503], ["O", 0.4877, 0.2911, 0.6549], ["O", 0.9634, 0.9741, 0.4913], ["O", 0.2752, 0.4834, 0.8385], ["O", 0.1191, 0.7892, 0.4984], ["O", 0.8795, 0.3663, 0.5698], ["O", 0.2428, 0.3942, 0.9392], ["Ti", 0.6772, 0.3468, 0.8458], ["Al", 0.0834, 0.9276, 0.7777], ["O", 0.6359, 0.117, 0.6308], ["Ti", 0.3297, 0.8898, 0.6044], ["O", 0.6229, 0.1238, 0.4651], ["O", 0.0074, 0.0859, 0.5815], ["O", 0.0649, 0.2636, 0.7921], ["Ti", 0.6682, 0.9135, 0.8971], ["O", 0.8894, 0.7435, 0.6343], ["Al", 0.5897, 0.6188, 0.9324], ["O", 0.7357, 0.5179, 0.9446], ["O", 0.7951, 0.2876, 0.4889], ["O", 0.2402, 0.5939, 0.9002], ["O", 0.4849, 0.9402, 0.593], ["O", 0.9449, 0.5983, 0.7437], ["O", 0.3407, 0.775, 0.464], ["Ti", 0.425, 0.6826, 0.7711], ["O", 0.6112, 0.6201, 0.9911], ["O", 0.6324, 0.6439, 0.4631], ["O", 0.387, 0.9269, 0.9791], ["O", 0.7966, 0.9715, 0.8731], ["O", 0.7448, 0.0567, 0.5411], ["O", 0.9984, 0.4474, 0.6408], ["O", 0.3701, 0.2911, 0.8884], ["Al", 0.4149, 0.4184, 0.6319], ["O", 0.1555, 0.4622, 0.7561], ["O", 0.9733, 0.1261, 0.8379], ["O", 0.5503, 0.2159, 0.9627], ["O", 0.3983, 0.4907, 0.7648], ["Al", 0.8203, 0.9427, 0.7473], ["O", 0.1402, 0.0618, 0.7575], ["O", 0.2993, 0.1503, 0.6909], ["O", 0.9093, 0.8808, 0.5582], ["O", 0.8638, 0.0805, 0.7235], ["Ti", 0.2013, 0.6509, 0.8467], ["O", 0.1487, 0.9649, 0.8255], ["Ti", 0.1167, 0.664, 0.9383], ["O", 0.8533, 0.2337, 0.6494], ["O", 0.1042, 0.8678, 0.6106], ["O", 0.1696, 0.974, 0.9385], ["Al", 0.9306, 0.5908, 0.7998], ["O", 0.3275, 0.1441, 0.9447], ["O", 0.4944, 0.0775, 0.8043], ["Ti", 0.6362, 0.9439, 0.5511], ["Ti", 0.5811, 0.9469, 0.7938], ["Al", 0.4411, 0.2163, 0.7961], ["Al", 0.543, 0.857, 0.7137], ["O", 0.7221, 0.4082, 0.6414], ["Al", 0.5207, 0.4019, 0.7552], ["Ti", 0.9064, 0.0344, 0.544], ["O", 0.1506, 0.6116, 0.4415], ["O", 0.1232, 0.5544, 0.9794], ["Ti", 0.6803, 0.2434, 0.6578], ["O", 0.7447, 0.6349, 0.6774], ["O", 0.2597, 0.0254, 0.6139], ["Ti", 0.4902, 0.1749, 0.9136], ["O", 0.2753, 0.3126, 0.4952], ["O", 0.0598, 0.0785, 0.669], ["O", 0.9715, 0.478, 0.4887], ["O", 0.8656, 0.7495, 0.4752], ["O", 0.0064, 0.6955, 0.5512], ["O", 0.0868, 0.3036, 0.8741], ["O", 0.3496, 0.7717, 0.6447], ["Ti", 0.2121, 0.2392, 0.9174], ["O", 0.4718, 0.4689, 0.4911], ["O", 0.7784, 0.2662, 0.807], ["O", 0.4639, 0.855, 0.7639], ["O", 0.2862, 0.4892, 0.6556], ["O", 0.2145, 0.1143, 0.8719], ["O", 0.4792, 0.5242, 0.91], ["O", 0.5485, 0.3323, 0.8046], ["O", 0.2819, 0.6519, 0.7228], ["O", 0.9864, 0.7544, 0.953], ["O", 0.4968, 0.0031, 0.6862], ["Ti", 0.0199, 0.3672, 0.7552], ["Al", 0.3584, 0.8202, 0.9412], ["Ti", 0.9603, 0.298, 0.8431], ["O", 0.0718, 0.644, 0.6848], ["Ti", 0.1756, 0.6849, 0.5489], ["O", 0.6204, 0.8574, 0.8365], ["O", 0.1572, 0.6265, 0.6018], ["O", 0.4911, 0.6882, 0.5303], ["Al", 0.1034, 0.0206, 0.6198], ["O", 0.9305, 0.9268, 0.7886], ["O", 0.101, 0.2068, 0.9582], ["O", 0.1311, 0.7741, 0.877]]}, "definitions": "The barrier for holes is the channel's valence edge less the insulator's, and that for electrons is the insulator's conduction edge less the channel's. By our own rule, the glass's valence edge passes over one filled level for every 20 anions, which in oxides usually puts it 0.2 to 0.7 eV under the highest, and with nitrogen can put it further. Its conduction edge passes over up to as many empty levels that are spread over fewer than ten atoms.", "run_times": ["r²SCAN and HSE06 on the channel's crystal in our DFT code (8 atoms): 44 s on 16 vCPUs (Intel Xeon).", "melt, quench and vibrations of the glass with PET-MAD, 6 runs (112 atoms): 2,667 to 2,996 s each on 4 vCPUs (AMD EPYC).", "r²SCAN relaxation of the glass in our DFT code, 6 runs (112 atoms): 187 to 575 s each on 16 vCPUs (AMD EPYC, Intel Xeon).", "levels of the glass in our DFT code, once with HSE06 and twice with dielectric-dependent PBE0, 6 runs (112 atoms): 313 to 1,207 s each on 16 vCPUs (AMD EPYC, Intel Xeon).", "melt and quench of the insulator on the channel with PET-MAD, 10 runs (244 atoms): 1,110 to 1,631 s each on 16 vCPUs (AMD EPYC, Intel Xeon).", "r²SCAN relaxation of the stack in our DFT code, 10 runs (244 atoms): 225 to 374 s each on 16 vCPUs (AMD EPYC, Intel Xeon)."]}